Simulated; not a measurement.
{"formula": "Sc2HfCo", "space_group": "Cmcm", "property": "Bader charges", "method": {"name": "r²SCAN, with Bader's analysis of the density", "program": "our DFT code", "known_error": "In our tests on over 100 crystals, our DFT code's and VASP's mean charges of an element differed by 0.01 e in the median, and by about 0.3 e at most, in perchlorates, where our DFT code's match a calculation with all the electrons."}, "notes": ["A Bader charge is not an oxidation state: in a salt it's usually smaller, and in an alloy it also counts how the atoms share the space.", "Our own script averages the atoms' charges, and gives any maximum of the density on a bond between two like atoms of a non-metal or metalloid to those atoms.", "Electrons between the atoms, as in an electride, count as an atom's unless the density has a maximum there.", "The values leave out spin–orbit coupling.", "The remaining notes are on the crystal's structure and ground state.", "r²SCAN puts the magnetic metals Cr, Fe and Co too low in energy beside many of their compounds, so one that has been made can seem unstable, most of all where that element is among its competing phases."], "caution": "The crystal's structure or ground state is in some doubt; see the notes after the results.", "structure": {"cell": {"a": 3.265, "b": 10.971, "c": 8.86}, "sites": [["Sc", "8f", 0, 0.1367, 0.0693], ["Hf", "4c", 0, 0.4269, 0.25], ["Co", "4c", 0, 0.7544, 0.25]], "relaxed_in": "r²SCAN", "starting_structure": "a calculated one from the Alexandria database"}, "values": {"mean_charges_e": {"Sc": 1.3, "Hf": -0.21, "Co": -2.39}, "mean_basin_volumes_Å3": {"Sc": 13.1, "Hf": 27.5, "Co": 25.7}}, "ground_state": {"method": "r²SCAN", "program": "our DFT code", "energy_above_hull_meV_per_atom": 90, "magnetic_order": "antiferromagnetic", "kind_of_order_is_decided_in_this_method": false}, "notes_on_the_results": {"notes": ["The remaining notes are on the crystal's structure and ground state.", "The magnetic order is undecided, since the lowest states are too close to rank with confidence. DFT often gives a metal weak moments that the real one lacks, so this one's may not be real."]}, "run_times": {"this_property": ["Our DFT code, r²SCAN single point with Bader charges (16 atoms, 320 k-points, spin-polarised): 2.2 min on 16 vCPUs (AMD EPYC)."]}}